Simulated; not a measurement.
{"formula": "FeIrZn", "space_group": "Cmcm", "property": "relaxed structure and formation energy", "method": {"name": "r²SCAN", "program": "dft", "known_error": "On magnetic metals in our tests, it missed measured formation enthalpies by 0.08 eV per atom and volumes by 2% on average. Its competing phases and elements may have used any of our builds. Put on one zero, their energies agreed within 0.13 meV per atom in nine of ten, but about one magnetic run in fifty ended in another state."}, "notes": ["A learned potential took the relaxation's first steps, and DFT finished it. No distortion of lower symmetry was looked for, except any that an order of spins or orbitals brings, so the crystal may be unstable against one.", "The values with spin–orbit coupling rest on a further run, with no atom moved and the spins started along c. All the others leave it out.", "The hull is built from a list of measured and predicted phases of these elements, in the same method. Most of those were relaxed by a learned potential and then loosely by DFT, which in a few left the potential's cell as it was.", "In our tests the cohesive energies of 22 transition metals missed by 0.4 eV per atom on average, and a compound carries its elements' errors in proportion.", "The states at the Fermi level are averaged over about 0.1 eV.", "The formation energy is relative to ferromagnetic bcc Fe, fcc Ir and hcp Zn.", "Our list of phases has no other structure of this formula, so none was compared.", "r²SCAN puts the magnetic metals Cr, Fe and Co too low in energy beside many of their compounds, so one that has been made can seem unstable, most of all where that element is among its competing phases. In our tests, the formation energies of CoSb, Co₂P, Zr₂Co, HfCo₂, FeGe, FeSi and Cr₃Si lay about 0.1 to 0.2 eV per atom above measured ones, but those of Pt's alloys with Cr or Fe (CrPt₃, FePt, FePt₃ and Fe₃Pt) lay about as far below.", "r²SCAN can give a metal moments that are too large, or that the real one lacks, and can choose the wrong order."], "caution": "Some of these results are doubtful; see the notes after them.", "values": {"formation_energy_eV_per_atom": -0.179, "energy_above_hull_meV_per_atom": 61, "cohesive_energy_eV_per_atom": 4.6, "band_gap_eV": 0.0, "states_at_fermi_level_per_eV_per_atom": 0.46, "unenhanced_sommerfeld_coefficient_mJ_per_K2_per_mol_of_atoms": 1.09, "density_g_per_cm3": 13.06, "volume_Å3_per_atom": 13.29, "magnetic_order": "antiferromagnetic", "kind_of_order_is_decided_in_this_method": true, "net_moment_μB_per_formula_unit": 0.0, "formation_energy_with_spin_orbit_eV_per_atom": -0.175, "band_gap_with_spin_orbit_eV": 0.0, "states_at_fermi_level_with_spin_orbit_per_eV_per_atom": 0.49, "dimensions_of_bonding": 3, "is_polar": false, "nearest_neighbours_Å": {"Fe–Ir": 2.58, "Zn–Zn": 2.62}, "neighbours": {"Fe": "6 Ir (2 at 2.58 and 4 at 2.62 Å), 4 Fe (2 at 2.63 and 2 at 2.80 Å) and 2 Zn at 2.65 Å [anticuboctahedron]", "Ir": "6 Fe (2 at 2.58 and 4 at 2.62 Å), 4 Zn (2 at 2.67 and 2 at 2.68 Å) and 2 Ir at 2.80 Å [anticuboctahedron]", "Zn": "6 Zn (4 at 2.62 and 2 at 2.80 Å), 2 Fe at 2.65 Å and 4 Ir (2 at 2.67 and 2 at 2.68 Å) [anticuboctahedron]"}, "lowest_mixture_of_other_formulas": [{"formula": "Ir4Zn9", "space_group": "I4/mmm", "share_of_atoms": 0.481, "formation_energy_eV_per_atom": -0.305, "structure_is_from": "our own calculations"}, {"formula": "Fe3Ir", "space_group": "P4/mmm", "share_of_atoms": 0.296, "formation_energy_eV_per_atom": -0.164, "structure_is_by_analogy": true}, {"formula": "FeIr", "space_group": "Pm-3m", "share_of_atoms": 0.222, "formation_energy_eV_per_atom": -0.2, "structure_is_by_analogy": true}], "energy_above_that_mixture_meV_per_atom": 61}, "structure": {"cell": {"a": 2.802, "b": 13.387, "c": 4.252}, "sites": [["Fe", "4c", 0, 0.0581, 0.25], ["Ir", "4c", 0, 0.3959, 0.25], ["Zn", "4c", 0, 0.7262, 0.25]], "relaxed_in": "r²SCAN", "before_relaxation": {"source": "a calculated one from the Alexandria database", "space_group": "Cmcm", "cell": {"a": 2.736, "b": 13.774, "c": 4.272}, "sites": [["Fe", "4c", 0, 0.0533, 0.25], ["Ir", "4c", 0, 0.3926, 0.25], ["Zn", "4c", 0, 0.7219, 0.25]]}}, "notes_on_the_results": {"notes": ["In its magnetic order, a distortion shifts atoms by up to 0.01 Å, which is averaged out in the structure that is given."]}, "run_times": {"relaxation_and_ground_state": ["The learned potential PET-OMat, first guess at the structure, which DFT may not use (6 atoms): 9 s on 4 vCPUs (Intel Xeon).", "r²SCAN single point, 10 runs (6 atoms): from 8 s (120 k-points, spin-polarised) to 30 s (1,120 k-points, spin-polarised) on 4 vCPUs, summing to 2.5 min.", "r²SCAN single point, 10 runs (spin-polarised): from 8 s (12 atoms, 270 k-points, light settings) to 31 s (24 atoms, 180 k-points, light settings) on 16 vCPUs, summing to 2.5 min.", "r²SCAN relaxation, 4 runs (spin-polarised): from 21 s (6 atoms, 480 k-points, 14 steps) to 37 s (24 atoms, 140 k-points, 6 steps) on 16 vCPUs (AMD EPYC), summing to 1.8 min.", "r²SCAN single point with band energies (12 atoms, 576 k-points, bands at 388 k-points, spin-polarised): 33 s on 16 vCPUs (AMD EPYC).", "r²SCAN single point with density of states (12 atoms, 120 k-points, 960-point k-mesh for the density of states, spin-polarised): 24 s on 16 vCPUs (AMD EPYC).", "r²SCAN+SOC single point with density of states (12 atoms, 120 k-points, 960-point k-mesh for the density of states): 75 s on 16 vCPUs (AMD EPYC).", "Together these used 1.9 vCPU-hours."]}}